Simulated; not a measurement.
{"formula": "Sc2Ru3Ga", "space_group": "R-3m", "property": "plasma frequency and Fermi velocity", "method": {"name": "r²SCAN", "program": "The DFT code and BoltzTraP2 26.3.1", "known_error": "In our tests on 28 metals, its plasma frequencies missed the measured ones by 13% in the median and were mostly too high, most of all in the magnets Fe and FeSn, at 1.7 and 2.6 times the measured."}, "notes": ["BoltzTraP2 interpolated the bands from 580 irreducible k-points. The sums over the Fermi surface are at 300 K, without spin–orbit coupling. The plasma frequency is Drude's, unscreened. All electrons are taken to have one mean free path λ, which isn't calculated. Correlations that make electrons heavier are left out.", "These are the figures of the magnetic order that is given, and can change much with that order.", "The remaining notes are on the crystal's structure and ground state.", "r²SCAN can give a metal moments that are too large, or that the real one lacks, and can choose the wrong order."], "caution": "The crystal's structure or ground state is in some doubt; see the notes after the results.", "values": {"plasma_frequency_eV": 4.08, "rms_fermi_velocity_1e5_m_per_s": 4.1, "resistivity_times_mean_free_path_1e-16_ohm_m2": 13.0, "lowest_plasma_frequency_eV": 3.83, "highest_plasma_frequency_eV": 4.53, "resistivity_times_mean_free_path_along_best_axis_1e-16_ohm_m2": 12.4, "resistivity_times_mean_free_path_along_worst_axis_1e-16_ohm_m2": 13.4, "spin_polarisation_of_current_percent": 6}, "structure": {"cell": {"a": 5.256, "c": 12.342}, "sites": [["Sc", "6c", 0, 0, 0.3762], ["Ru", "9d", 0.5, 0, 0.5], ["Ga", "3a", 0, 0, 0]], "relaxed_in": "r²SCAN", "starting_structure": "a calculated one from the Alexandria database"}, "ground_state": {"method": "r²SCAN", "program": "dft", "energy_above_hull_meV_per_atom": 42, "magnetic_order": "ferromagnetic"}, "notes_on_the_results": {"notes": ["The plasma frequency is 3.83 eV in the ab plane and 4.53 along c, with a root mean square of 4.08.", "The resistivity times λ is 13.4 × 10⁻¹⁶ Ω m² in the ab plane and 12.4 along c, with a harmonic mean of 13.0.", "The mean plasma frequency is 2.97 eV for the majority spin and 2.79 eV for the minority spin, which add in squares. In these sums the two spins have 0.39 and 0.23 states per eV and atom, with root-mean-square velocities of 3.77 and 4.59 × 10⁵ m/s. With one relaxation time, the current's spin polarisation is 6%, in favour of the majority spin.", "The remaining notes are on the crystal's structure and ground state.", "The ground state leaves out spin–orbit coupling, which is strong on Ru, and can change or remove the moments, and with them the order and any gap."]}, "run_times": {"this_property": ["r²SCAN single point with band energies, 5 runs (6 atoms, 1,024 k-points, spin-polarised): from 12 s (bands at 85 k-points) to 18 s (bands at 320 k-points) on 16 vCPUs (AMD EPYC), summing to 77 s.", "BoltzTraP2, band interpolation and Boltzmann transport, 3 runs (6 atoms, 14 bands): from 8 s (580 irreducible k-points) to 9 s (231 irreducible k-points) on 4 vCPUs (AMD EPYC), summing to 26 s.", "Together these used 22 vCPU-minutes."]}}